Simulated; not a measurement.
{"material": "amorphous Hf₀.₆Sc₀.₄O₁.₈ on InP", "family": "amorphous insulators on silicon, germanium and other cubic channels", "design": {"channel": "InP", "host": "Hf", "guest": "Sc", "share": 0.4, "nitrogen": 0}, "what": "one periodic stack of amorphous Hf₀.₆Sc₀.₄O₁.₈ and InP(001), with two interfaces", "formula": "Hf30In48Sc20O102P40", "method": "A stack is periodic, with two abrupt interfaces on InP(001), and has no native oxide, interlayer, hydrogen or fixed charge. Both of the channel's faces end in In. The insulator has just enough extra anions to take the electrons of the faces' cut bonds. The insulator was melted and quenched between the faces by the learned potential PET-MAD, with every mass set to 25 u, under restraints that keep the channel whole, its back bonds free of anions, the anions apart and the film unpolarised. Then r²SCAN relaxed it for up to about eight steps at one k-point, with the channel's inner planes held, and lined up the two sides by the potentials at their atoms. The insulator's edges are medians over 6 cells of the glass alone, which PET-MAD quenched and r²SCAN relaxed. They are from PBE0 with 1/ε∞ of exact exchange, in one snapshot of PET-MAD's zero-point and 300 K vibrations. The channel's edges are HSE06's at r²SCAN's lattice, with the valence edge raised as spin–orbit coupling raises r²SCAN's. The code is our DFT code, but for the channel's lattice and spin–orbit shift and the glass's ε∞, which are VASP's.", "check_against_measurements": {"summary": "This method failed its check, against internal photoemission from one group on 12 channels and photoemission from seven groups on silicon. Between channels, a change in the insulator's conduction edge over the channel's valence edge was 0.68 eV off (root mean square), where 0.5 was allowed and predicting no change gives 0.70. A change of insulator was 0.69 eV off for electrons, against 0.64, and 0.87 for holes, against 0.92. Without silica, both were about twice as far off as predicting no change. Against internal photoemission, the conduction edges of insulators other than silica lay 0.5 eV too low on silicon, on average, and 0.5 eV too high on germanium. Barriers for holes were 0.7 eV too high on average, and Al₂O₃'s and HfO₂'s on silicon 0.9 to 2.3 eV too high. Nine of the alloy channels weren't compared, SiGe among them. The channel's gap, which the barrier for electrons subtracts, is unchecked, as are the density, the permittivity and the bonds.", "properties": {}}, "caveats": ["The potential feels no long-range field, and it sets where the ions near the interface end up, and so the interface's dipole. Melting eight pairs again in r²SCAN moved their mean barriers by up to 0.7 eV, and the standard errors leave that out.", "A stack has a gap if r²SCAN gives it over 0.3 eV at its one k-point. The others are averaged in, and the mean is unsound if they are the majority.", "By our own rule, a cell is partly crystallised if its cations' strongest Bragg peak is over half a perfect crystal's. Glassy ones have 0.15 to 0.4 of it, and some lie between.", "The hybrid's gaps of these glasses can miss those of real films by about 2 eV either way. Silica's is 9.9 eV against a measured 8.9 (Afanas'ev and Stesmans, 2000)."], "this_stack": {"electron_barrier_ev": 2.572, "hole_barrier_ev": 2.172, "r2scan_gap_at_one_k_point_ev": 1.812}, "mean_of_all_stacks": {"electron_barrier_ev": 2.639, "hole_barrier_ev": 2.106, "percent_with_a_gap": 100.0}, "partly_crystallised": false, "strongest_bragg_peak_of_the_cations": 0.335, "mean_atom_of_the_channel_faces": {"bonds_to_insulator_anions": 2.438, "bonds_to_insulator_cations": 0.062, "bonds_along_the_face": 0.0, "share_with_under_four_bonds": 0.0}, "largest_force_left_ev_angstrom": 0.293, "quench_ps": 13.8, "structure_from_learned_potential": {"lattice_angstrom": [[11.81, 0.0, 0.0], [0.0, 11.81, 0.0], [0.0, 0.0, 31.428]], "sites_fractional": [["In", 0.0197, 0.0507, 0.4728], ["In", 0.2661, 0.2493, 0.4551], ["In", 0.067, 0.527, 0.4737], ["In", 0.2358, 0.7675, 0.464], ["In", 0.5256, 0.0075, 0.4672], ["In", 0.7174, 0.2722, 0.4803], ["In", 0.4943, 0.4979, 0.4659], ["In", 0.7652, 0.7315, 0.4739], ["P", 0.1279, 0.3776, 0.4191], ["P", 0.3914, 0.1118, 0.4179], ["P", 0.1089, 0.8969, 0.4225], ["P", 0.3686, 0.6326, 0.4236], ["P", 0.6248, 0.3815, 0.4204], ["P", 0.865, 0.1486, 0.4313], ["P", 0.6447, 0.8675, 0.4259], ["P", 0.8949, 0.6142, 0.427], ["In", 0.9946, 0.251, 0.3763], ["In", 0.2493, 0.9985, 0.3746], ["In", 0.9986, 0.7517, 0.377], ["In", 0.2542, 0.5046, 0.374], ["In", 0.5048, 0.2526, 0.3743], ["In", 0.7573, 0.0063, 0.3785], ["In", 0.5043, 0.7534, 0.3775], ["In", 0.7586, 0.5053, 0.377], ["P", 0.125, 0.125, 0.3288], ["P", 0.375, 0.375, 0.3288], ["P", 0.125, 0.625, 0.3288], ["P", 0.375, 0.875, 0.3288], ["P", 0.625, 0.125, 0.3288], ["P", 0.875, 0.375, 0.3288], ["P", 0.625, 0.625, 0.3288], ["P", 0.875, 0.875, 0.3288], ["In", 0.0, 0.0, 0.2818], ["In", 0.25, 0.25, 0.2818], ["In", 0.0, 0.5, 0.2818], ["In", 0.25, 0.75, 0.2818], ["In", 0.5, 0.0, 0.2818], ["In", 0.75, 0.25, 0.2818], ["In", 0.5, 0.5, 0.2818], ["In", 0.75, 0.75, 0.2818], ["P", 0.125, 0.375, 0.2349], ["P", 0.375, 0.125, 0.2349], ["P", 0.125, 0.875, 0.2349], ["P", 0.375, 0.625, 0.2349], ["P", 0.625, 0.375, 0.2349], ["P", 0.875, 0.125, 0.2349], ["P", 0.625, 0.875, 0.2349], ["P", 0.875, 0.625, 0.2349], ["In", 0.0, 0.25, 0.1879], ["In", 0.25, 0.0, 0.1879], ["In", 0.0, 0.75, 0.1879], ["In", 0.25, 0.5, 0.1879], ["In", 0.5, 0.25, 0.1879], ["In", 0.75, 0.0, 0.1879], ["In", 0.5, 0.75, 0.1879], ["In", 0.75, 0.5, 0.1879], ["P", 0.125, 0.125, 0.1409], ["P", 0.375, 0.375, 0.1409], ["P", 0.125, 0.625, 0.1409], ["P", 0.375, 0.875, 0.1409], ["P", 0.625, 0.125, 0.1409], ["P", 0.875, 0.375, 0.1409], ["P", 0.625, 0.625, 0.1409], ["P", 0.875, 0.875, 0.1409], ["In", 0.0035, 0.9962, 0.0957], ["In", 0.2531, 0.2487, 0.0941], ["In", 0.0078, 0.4931, 0.094], ["In", 0.2544, 0.7479, 0.0943], ["In", 0.5015, 0.9943, 0.0934], ["In", 0.7454, 0.2582, 0.0956], ["In", 0.5023, 0.5035, 0.0915], ["In", 0.7507, 0.7482, 0.0928], ["P", 0.1437, 0.3816, 0.0461], ["P", 0.373, 0.1177, 0.0469], ["P", 0.1323, 0.878, 0.0487], ["P", 0.3815, 0.6342, 0.0444], ["P", 0.6383, 0.3846, 0.042], ["P", 0.8836, 0.1376, 0.0548], ["P", 0.6234, 0.8698, 0.0433], ["P", 0.8836, 0.6215, 0.0478], ["In", 0.0104, 0.2516, 0.0048], ["In", 0.2278, 0.0195, 0.9966], ["In", 0.0261, 0.7362, 0.0042], ["In", 0.2664, 0.5128, 0.9908], ["In", 0.5126, 0.2395, 0.0059], ["In", 0.7476, 0.0244, 0.013], ["In", 0.4925, 0.7546, 0.9871], ["In", 0.793, 0.4831, 0.994], ["O", 0.488, 0.9036, 0.8421], ["O", 0.6972, 0.9731, 0.8575], ["O", 0.3173, 0.0287, 0.5739], ["Hf", 0.3436, 0.9257, 0.8083], ["Hf", 0.9712, 0.5894, 0.6396], ["O", 0.7707, 0.9745, 0.5848], ["Hf", 0.7781, 0.9139, 0.8061], ["Hf", 0.1271, 0.5746, 0.8375], ["O", 0.4903, 0.0859, 0.6855], ["Hf", 0.6273, 0.5627, 0.5511], ["O", 0.0094, 0.0574, 0.5403], ["Sc", 0.1219, 0.013, 0.6632], ["O", 0.622, 0.6544, 0.9595], ["O", 0.914, 0.1648, 0.7055], ["Hf", 0.3821, 0.7538, 0.7284], ["Sc", 0.3927, 0.4908, 0.6434], ["O", 0.0574, 0.4261, 0.6407], ["O", 0.6693, 0.3472, 0.6248], ["Hf", 0.5573, 0.2523, 0.6578], ["O", 0.438, 0.8262, 0.9271], ["O", 0.2835, 0.4726, 0.5988], ["O", 0.2378, 0.8899, 0.949], ["O", 0.3996, 0.9231, 0.7453], ["Hf", 0.2554, 0.7324, 0.9153], ["O", 0.0948, 0.1151, 0.6119], ["Sc", 0.0897, 0.35, 0.7789], ["O", 0.339, 0.7611, 0.7933], ["O", 0.2387, 0.2384, 0.7736], ["Hf", 0.1781, 0.1205, 0.5563], ["Sc", 0.0232, 0.5022, 0.9364], ["Sc", 0.8069, 0.5617, 0.8756], ["O", 0.9933, 0.5231, 0.8742], ["O", 0.7815, 0.1836, 0.5598], ["O", 0.931, 0.3839, 0.9717], ["Hf", 0.0836, 0.8612, 0.8445], ["Hf", 0.3412, 0.3192, 0.8187], ["O", 0.7087, 0.392, 0.5296], ["O", 0.1732, 0.131, 0.4912], ["Sc", 0.9514, 0.3253, 0.6782], ["O", 0.7873, 0.4499, 0.8283], ["O", 0.0999, 0.6906, 0.4963], ["O", 0.8553, 0.5808, 0.941], ["Sc", 0.33, 0.4137, 0.5391], ["O", 0.9907, 0.6126, 0.7047], ["Hf", 0.6856, 0.513, 0.6523], ["Hf", 0.5265, 0.7417, 0.6289], ["O", 0.9431, 0.9865, 0.6443], ["O", 0.3975, 0.3496, 0.9737], ["O", 0.3596, 0.3252, 0.8813], ["O", 0.3872, 0.6745, 0.6627], ["O", 0.6602, 0.224, 0.707], ["O", 0.1433, 0.6327, 0.6494], ["O", 0.9292, 0.8496, 0.812], ["O", 0.2666, 0.8658, 0.8672], ["Sc", 0.5321, 0.5624, 0.9178], ["O", 0.6572, 0.4642, 0.8959], ["O", 0.0961, 0.7185, 0.8057], ["O", 0.1313, 0.6291, 0.9657], ["O", 0.8245, 0.0333, 0.7669], ["Hf", 0.29, 0.2853, 0.9331], ["Sc", 0.7772, 0.7488, 0.9427], ["O", 0.3506, 0.8701, 0.4944], ["Hf", 0.593, 0.236, 0.7642], ["Sc", 0.5877, 0.8238, 0.8843], ["Hf", 0.2842, 0.2809, 0.7084], ["O", 0.7053, 0.5796, 0.7152], ["O", 0.3984, 0.4696, 0.8006], ["O", 0.2144, 0.1277, 0.6981], ["Hf", 0.8795, 0.9909, 0.7038], ["O", 0.6233, 0.7317, 0.5712], ["Hf", 0.3583, 0.9801, 0.9054], ["O", 0.1851, 0.4006, 0.8296], ["O", 0.2207, 0.2783, 0.5626], ["O", 0.2623, 0.9105, 0.653], ["O", 0.8534, 0.7702, 0.5305], ["O", 0.6222, 0.4179, 0.7689], ["Hf", 0.9158, 0.0922, 0.5945], ["Sc", 0.984, 0.9835, 0.9431], ["O", 0.6954, 0.7097, 0.6491], ["O", 0.7494, 0.7226, 0.8814], ["O", 0.9044, 0.3727, 0.7471], ["O", 0.8357, 0.0565, 0.9527], ["O", 0.9641, 0.3575, 0.5548], ["O", 0.4328, 0.2988, 0.7449], ["Sc", 0.7784, 0.7984, 0.588], ["O", 0.2261, 0.696, 0.7243], ["Hf", 0.4799, 0.4741, 0.7409], ["Hf", 0.6856, 0.0604, 0.9214], ["O", 0.4819, 0.6371, 0.7556], ["O", 0.1492, 0.8104, 0.5795], ["Sc", 0.974, 0.7153, 0.7605], ["O", 0.0503, 0.9776, 0.7202], ["Hf", 0.8091, 0.3519, 0.5808], ["O", 0.7628, 0.5295, 0.5909], ["O", 0.6207, 0.1361, 0.5007], ["O", 0.5379, 0.8069, 0.6957], ["Sc", 0.5397, 0.0858, 0.845], ["Sc", 0.4022, 0.0343, 0.6352], ["Hf", 0.2426, 0.7547, 0.626], ["O", 0.0963, 0.527, 0.773], ["O", 0.0179, 0.9703, 0.8846], ["O", 0.0224, 0.1926, 0.7889], ["O", 0.3786, 0.744, 0.585], ["O", 0.0317, 0.5737, 0.5767], ["O", 0.5457, 0.9549, 0.532], ["O", 0.2987, 0.115, 0.9402], ["O", 0.5428, 0.1438, 0.6057], ["O", 0.4945, 0.9105, 0.6146], ["O", 0.5134, 0.2589, 0.8249], ["Hf", 0.6455, 0.0765, 0.562], ["Sc", 0.6649, 0.3349, 0.8508], ["O", 0.6304, 0.1283, 0.979], ["O", 0.6427, 0.6138, 0.491], ["Sc", 0.4122, 0.6335, 0.822], ["O", 0.8721, 0.8161, 0.7216], ["O", 0.3864, 0.2889, 0.6553], ["O", 0.8404, 0.6373, 0.7812], ["O", 0.4747, 0.5057, 0.5335], ["O", 0.9217, 0.8305, 0.9645], ["O", 0.0785, 0.1041, 0.9768], ["O", 0.5666, 0.0686, 0.7772], ["Hf", 0.7154, 0.7559, 0.7135], ["O", 0.1683, 0.3999, 0.9436], ["O", 0.522, 0.6623, 0.8681], ["O", 0.6716, 0.1925, 0.883], ["O", 0.3613, 0.075, 0.8466], ["O", 0.6628, 0.8412, 0.7675], ["Hf", 0.4008, 0.8888, 0.5525], ["O", 0.5427, 0.4346, 0.6816], ["O", 0.6756, 0.8858, 0.9371], ["O", 0.1284, 0.3595, 0.7146], ["O", 0.5158, 0.0416, 0.9083], ["O", 0.8938, 0.2413, 0.6252], ["O", 0.1739, 0.9662, 0.8005], ["O", 0.3671, 0.6107, 0.9453], ["O", 0.7123, 0.944, 0.6926], ["O", 0.8515, 0.4641, 0.6605], ["Hf", 0.5632, 0.9711, 0.7236], ["Hf", 0.1527, 0.5515, 0.711], ["Sc", 0.8695, 0.2023, 0.7651], ["O", 0.1023, 0.7287, 0.8878], ["Sc", 0.0193, 0.7292, 0.5532], ["O", 0.32, 0.4705, 0.7051], ["O", 0.2797, 0.6159, 0.8632], ["O", 0.541, 0.563, 0.6151], ["O", 0.9198, 0.7358, 0.6131], ["Hf", 0.107, 0.4189, 0.5786], ["O", 0.7324, 0.2419, 0.7993], ["Hf", 0.7865, 0.4856, 0.7658], ["O", 0.179, 0.4685, 0.5202], ["O", 0.3835, 0.352, 0.4834], ["Sc", 0.1308, 0.0876, 0.7596]]}, "structure_after_r2scan": {"lattice_angstrom": [[11.81, 0.0, 0.0], [0.0, 11.81, 0.0], [0.0, 0.0, 31.428]], "sites_fractional": [["In", 0.0136, 0.0436, 0.4744], ["In", 0.2583, 0.2401, 0.4558], ["In", 0.0646, 0.5193, 0.4738], ["In", 0.2335, 0.7649, 0.4657], ["In", 0.5127, 0.9952, 0.4704], ["In", 0.7113, 0.2639, 0.4848], ["In", 0.489, 0.4915, 0.4675], ["In", 0.7559, 0.7218, 0.474], ["P", 0.1249, 0.3729, 0.4189], ["P", 0.3884, 0.1067, 0.4188], ["P", 0.1059, 0.8926, 0.4233], ["P", 0.3661, 0.6295, 0.4248], ["P", 0.6232, 0.3754, 0.4229], ["P", 0.8606, 0.1447, 0.4324], ["P", 0.639, 0.864, 0.4271], ["P", 0.8912, 0.6089, 0.4275], ["In", 0.9902, 0.2467, 0.3769], ["In", 0.2462, 0.9953, 0.3751], ["In", 0.9954, 0.748, 0.3778], ["In", 0.2523, 0.5018, 0.3747], ["In", 0.5024, 0.2496, 0.3756], ["In", 0.7535, 0.0029, 0.3797], ["In", 0.5015, 0.7506, 0.378], ["In", 0.7544, 0.5007, 0.3779], ["P", 0.125, 0.125, 0.3288], ["P", 0.375, 0.375, 0.3288], ["P", 0.125, 0.625, 0.3288], ["P", 0.375, 0.875, 0.3288], ["P", 0.625, 0.125, 0.3288], ["P", 0.875, 0.375, 0.3288], ["P", 0.625, 0.625, 0.3288], ["P", 0.875, 0.875, 0.3288], ["In", 0.0, 0.0, 0.2818], ["In", 0.25, 0.25, 0.2818], ["In", 0.0, 0.5, 0.2818], ["In", 0.25, 0.75, 0.2818], ["In", 0.5, 0.0, 0.2818], ["In", 0.75, 0.25, 0.2818], ["In", 0.5, 0.5, 0.2818], ["In", 0.75, 0.75, 0.2818], ["P", 0.125, 0.375, 0.2349], ["P", 0.375, 0.125, 0.2349], ["P", 0.125, 0.875, 0.2349], ["P", 0.375, 0.625, 0.2349], ["P", 0.625, 0.375, 0.2349], ["P", 0.875, 0.125, 0.2349], ["P", 0.625, 0.875, 0.2349], ["P", 0.875, 0.625, 0.2349], ["In", 0.0, 0.25, 0.1879], ["In", 0.25, 0.0, 0.1879], ["In", 0.0, 0.75, 0.1879], ["In", 0.25, 0.5, 0.1879], ["In", 0.5, 0.25, 0.1879], ["In", 0.75, 0.0, 0.1879], ["In", 0.5, 0.75, 0.1879], ["In", 0.75, 0.5, 0.1879], ["P", 0.125, 0.125, 0.1409], ["P", 0.375, 0.375, 0.1409], ["P", 0.125, 0.625, 0.1409], ["P", 0.375, 0.875, 0.1409], ["P", 0.625, 0.125, 0.1409], ["P", 0.875, 0.375, 0.1409], ["P", 0.625, 0.625, 0.1409], ["P", 0.875, 0.875, 0.1409], ["In", 0.9986, 0.001, 0.095], ["In", 0.251, 0.2494, 0.0934], ["In", 0.9996, 0.499, 0.0926], ["In", 0.2574, 0.7454, 0.0924], ["In", 0.4988, 0.9973, 0.0942], ["In", 0.7431, 0.261, 0.0929], ["In", 0.499, 0.505, 0.09], ["In", 0.7539, 0.7453, 0.0923], ["P", 0.1332, 0.3808, 0.0462], ["P", 0.3643, 0.11, 0.0472], ["P", 0.1179, 0.8684, 0.0482], ["P", 0.3861, 0.6376, 0.0401], ["P", 0.6231, 0.3793, 0.0386], ["P", 0.8898, 0.1476, 0.0504], ["P", 0.6282, 0.8765, 0.0459], ["P", 0.8684, 0.6137, 0.0424], ["In", 0.0029, 0.2689, 0.9949], ["In", 0.2203, 0.9991, 0.9975], ["In", 0.0195, 0.7238, 0.0007], ["In", 0.2631, 0.4946, 0.9944], ["In", 0.4931, 0.2337, 0.0019], ["In", 0.7462, 0.0332, 0.0134], ["In", 0.5248, 0.7666, 0.9858], ["In", 0.7538, 0.4938, 0.9833], ["O", 0.4809, 0.8756, 0.8375], ["O", 0.6851, 0.955, 0.8597], ["O", 0.3076, 0.0214, 0.576], ["Hf", 0.3294, 0.8983, 0.8089], ["Hf", 0.9478, 0.5749, 0.637], ["O", 0.7635, 0.9626, 0.5849], ["Hf", 0.7658, 0.8783, 0.8121], ["Hf", 0.1227, 0.5565, 0.833], ["O", 0.4939, 0.0612, 0.6883], ["Hf", 0.6231, 0.5466, 0.5534], ["O", 0.0005, 0.0458, 0.5417], ["Sc", 0.1057, 0.9869, 0.6654], ["O", 0.6293, 0.6312, 0.9596], ["O", 0.8997, 0.1395, 0.7112], ["Hf", 0.364, 0.7328, 0.7276], ["Sc", 0.386, 0.4903, 0.6429], ["O", 0.0525, 0.4211, 0.6449], ["O", 0.6545, 0.3317, 0.6274], ["Hf", 0.5467, 0.2358, 0.6629], ["O", 0.4256, 0.7923, 0.9277], ["O", 0.2759, 0.4619, 0.5996], ["O", 0.219, 0.863, 0.9486], ["O", 0.3856, 0.9029, 0.7464], ["Hf", 0.24, 0.7012, 0.9165], ["O", 0.0841, 0.0947, 0.6142], ["Sc", 0.0693, 0.3309, 0.778], ["O", 0.3254, 0.7343, 0.792], ["O", 0.2259, 0.2163, 0.7742], ["Hf", 0.1673, 0.1103, 0.5588], ["Sc", 0.0014, 0.4913, 0.9309], ["Sc", 0.8271, 0.5812, 0.8573], ["O", 0.9852, 0.5037, 0.8662], ["O", 0.7737, 0.174, 0.5627], ["O", 0.8948, 0.3908, 0.9678], ["Hf", 0.0731, 0.8366, 0.8441], ["Hf", 0.3142, 0.2927, 0.823], ["O", 0.7066, 0.384, 0.5344], ["O", 0.166, 0.1238, 0.4932], ["Sc", 0.9384, 0.3022, 0.6831], ["O", 0.7347, 0.4528, 0.838], ["O", 0.0976, 0.6818, 0.4959], ["O", 0.8449, 0.5811, 0.928], ["Sc", 0.3209, 0.4014, 0.5397], ["O", 0.9719, 0.5915, 0.7018], ["Hf", 0.6739, 0.4957, 0.6562], ["Hf", 0.5184, 0.7315, 0.6297], ["O", 0.927, 0.9706, 0.648], ["O", 0.3452, 0.322, 0.9758], ["O", 0.2975, 0.2677, 0.8839], ["O", 0.3756, 0.6583, 0.6612], ["O", 0.6532, 0.2142, 0.7111], ["O", 0.1212, 0.6244, 0.6459], ["O", 0.919, 0.8151, 0.8156], ["O", 0.256, 0.8355, 0.8672], ["Sc", 0.5091, 0.5491, 0.9214], ["O", 0.5883, 0.4104, 0.9106], ["O", 0.0934, 0.701, 0.8015], ["O", 0.121, 0.6091, 0.963], ["O", 0.8124, 0.0045, 0.7731], ["Hf", 0.2362, 0.2399, 0.9389], ["Sc", 0.7835, 0.7425, 0.9341], ["O", 0.3508, 0.8686, 0.4952], ["Hf", 0.5772, 0.2224, 0.7673], ["Sc", 0.5714, 0.8043, 0.8824], ["Hf", 0.2676, 0.2501, 0.7083], ["O", 0.7077, 0.5543, 0.72], ["O", 0.3773, 0.4434, 0.8017], ["O", 0.1949, 0.099, 0.7014], ["Hf", 0.8675, 0.9651, 0.709], ["O", 0.6184, 0.719, 0.5736], ["Hf", 0.3443, 0.9481, 0.9068], ["O", 0.1669, 0.3841, 0.8271], ["O", 0.2111, 0.2679, 0.5649], ["O", 0.2444, 0.8862, 0.655], ["O", 0.8467, 0.7603, 0.5298], ["O", 0.5933, 0.4031, 0.7671], ["Hf", 0.9068, 0.0761, 0.5972], ["Sc", 0.9834, 0.9783, 0.9411], ["O", 0.6838, 0.6856, 0.6532], ["O", 0.7448, 0.7353, 0.8707], ["O", 0.8894, 0.3499, 0.7513], ["O", 0.8262, 0.0367, 0.9505], ["O", 0.9591, 0.3338, 0.563], ["O", 0.4221, 0.269, 0.7402], ["Sc", 0.7716, 0.7887, 0.5866], ["O", 0.2161, 0.6602, 0.7201], ["Hf", 0.4471, 0.448, 0.7412], ["Hf", 0.67, 0.0376, 0.9223], ["O", 0.4635, 0.6112, 0.7525], ["O", 0.1448, 0.7983, 0.5766], ["Sc", 0.9669, 0.6788, 0.7597], ["O", 0.0361, 0.9487, 0.7231], ["Hf", 0.8022, 0.3378, 0.5883], ["O", 0.7595, 0.5207, 0.5956], ["O", 0.6123, 0.1269, 0.5026], ["O", 0.5245, 0.7857, 0.6975], ["Sc", 0.5245, 0.0613, 0.846], ["Sc", 0.3968, 0.0378, 0.6373], ["Hf", 0.2303, 0.7387, 0.6248], ["O", 0.0838, 0.5078, 0.7678], ["O", 0.0124, 0.9538, 0.8834], ["O", 0.0079, 0.1724, 0.7916], ["O", 0.3722, 0.7311, 0.5848], ["O", 0.0137, 0.5574, 0.5747], ["O", 0.5378, 0.9451, 0.5349], ["O", 0.3045, 0.0793, 0.9448], ["O", 0.5398, 0.1293, 0.6093], ["O", 0.4817, 0.8988, 0.6166], ["O", 0.4906, 0.2415, 0.8274], ["Hf", 0.6387, 0.0665, 0.5639], ["Sc", 0.6307, 0.3203, 0.8605], ["O", 0.6161, 0.1165, 0.9774], ["O", 0.6375, 0.6031, 0.4937], ["Sc", 0.406, 0.6105, 0.8215], ["O", 0.858, 0.7864, 0.7265], ["O", 0.3692, 0.2245, 0.6558], ["O", 0.8474, 0.5901, 0.7912], ["O", 0.4701, 0.4906, 0.5351], ["O", 0.9234, 0.8209, 0.9585], ["O", 0.0919, 0.1197, 0.9671], ["O", 0.5606, 0.0534, 0.7798], ["Hf", 0.7007, 0.7328, 0.7161], ["O", 0.1099, 0.3552, 0.9433], ["O", 0.5174, 0.6387, 0.8677], ["O", 0.6474, 0.1653, 0.8827], ["O", 0.3491, 0.0424, 0.8487], ["O", 0.6509, 0.8122, 0.7718], ["Hf", 0.3913, 0.8809, 0.5558], ["O", 0.5211, 0.4167, 0.6812], ["O", 0.6566, 0.8572, 0.9405], ["O", 0.1067, 0.3263, 0.714], ["O", 0.5063, 0.9973, 0.9076], ["O", 0.8817, 0.2189, 0.6309], ["O", 0.1614, 0.9436, 0.8016], ["O", 0.3441, 0.5728, 0.9421], ["O", 0.7013, 0.917, 0.697], ["O", 0.8386, 0.4335, 0.6584], ["Hf", 0.5517, 0.9472, 0.7281], ["Hf", 0.1321, 0.5215, 0.7037], ["Sc", 0.852, 0.1752, 0.7704], ["O", 0.0889, 0.6988, 0.8848], ["Sc", 0.0116, 0.7165, 0.5526], ["O", 0.2994, 0.4365, 0.7002], ["O", 0.2721, 0.5939, 0.8615], ["O", 0.5355, 0.549, 0.616], ["O", 0.9122, 0.7271, 0.6116], ["Hf", 0.0996, 0.4087, 0.5814], ["O", 0.7205, 0.2545, 0.8002], ["Hf", 0.761, 0.4478, 0.7732], ["O", 0.168, 0.4554, 0.5218], ["O", 0.3736, 0.3465, 0.4833], ["Sc", 0.1133, 0.0648, 0.7615]]}, "definitions": "The barrier for holes is the channel's valence edge less the insulator's, and that for electrons is the insulator's conduction edge less the channel's. By our own rule, the glass's valence edge passes over one filled level for every 20 anions, which in oxides usually puts it 0.2 to 0.7 eV under the highest, and with nitrogen can put it further. Its conduction edge passes over up to as many empty levels that are spread over fewer than ten atoms.", "run_times": ["r²SCAN and HSE06 on the channel's crystal in our DFT code (8 atoms): 28 s on 16 vCPUs (AMD EPYC).", "melt, quench and vibrations of the glass with PET-MAD, 6 runs (98 atoms): 1,134 to 1,281 s each on 4 vCPUs (Intel Xeon).", "r²SCAN relaxation of the glass in our DFT code, 6 runs (98 atoms): 154 to 332 s each on 16 vCPUs (AMD EPYC, Intel Xeon).", "levels of the glass in our DFT code, once with HSE06 and twice with dielectric-dependent PBE0, 6 runs (98 atoms): 350 to 711 s each on 16 vCPUs (AMD EPYC, Intel Xeon).", "melt and quench of the insulator on the channel with PET-MAD, 10 runs (240 atoms): 952 to 1,344 s each on 16 vCPUs (AMD EPYC, Intel Xeon).", "r²SCAN relaxation of the stack in our DFT code, 10 runs (240 atoms): 275 to 508 s each on 16 vCPUs (AMD EPYC, Intel Xeon)."]}